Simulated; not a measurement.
{"formula": "MnO", "space_group": "Fm-3m", "property": "the electronic and static permittivities, Born charges and optical vibrations at Γ", "method": {"name": "a repeat of the dielectric response, starting from the crystal as relaxed in r²SCAN+U (U = 1.7 eV on Mn)", "program": "VASP 6.6.1", "the_first_calculation_was_run_in": "r²SCAN+U, with HSE06's ε∞", "as_run": ["The repeat took the electronic permittivity from our DFT code, so it doesn't test that."], "by_quantity": ["static permittivity: r²SCAN+U, with HSE06's ε∞; with our DFT code's ε∞"], "the_first_calculation_in_general": "Perturbation theory gives the electronic permittivity and, except in most magnets, the Born charges. Where it can't take the ground state's functional, another stands in. Harmonic vibrations give the ions' part. Against measurements, r²SCAN's electronic permittivity was typically 5% off (HSE06's 2%), at worst 31% high or 66% low, and the top frequency 3%. Across 120 crystals, r²SCAN's static permittivity was typically 4% off below 20, and 21% above. Our DFT code gives the electrons' response and force constants. A repeat uses VASP. Our own scripts take slopes where runs give only forces or Berry phases, impose symmetry and sum rules, find the modes, and apply Gonze and Lee's formulas."}, "notes": ["The repeat took the electronic permittivity from our DFT code, so it doesn't test that."], "structure": {"cell": {"a": 4.442}, "sites": [["Mn", "4a", 0, 0, 0], ["O", "4b", 0.5, 0.5, 0.5]], "relaxed_in": "r²SCAN+U (U = 1.7 eV on Mn)", "starting_structure": "a measured one from the Crystallography Open Database"}, "values": {"static_permittivity": "20.5 (with our DFT code's ε∞)", "lowest_optical_vibration_at_Γ_in_cm⁻¹": 256, "highest_vibration_at_Γ_without_the_longitudinal_shift_in_cm⁻¹": 256, "highest_vibration_at_Γ_with_the_longitudinal_shift_in_cm⁻¹": 541}, "notes_on_the_results": {"notes": ["VASP calculated the Born charges from Berry phases, and the vibrations at Γ from displacements, in r²SCAN+U, for the crystal as our DFT code relaxed it, in its magnetic order and averaged over that order's domains.", "Born charges in e, as means over directions: Mn +2.40, O −2.40.", "Optical vibrations at Γ, without the longitudinal shift, in cm⁻¹: 256* (×3). Those marked * are infrared-active. With our DFT code's electronic permittivity, the highest frequency with the field of a long polar wave is 541 cm⁻¹.", "With our DFT code's electronic part, whose mean is 4.60, VASP's charges and vibrations give a static permittivity of 20.5."]}, "run_times": {"this_calculation": ["VASP, r²SCAN+U forces in one displaced cell for Γ phonons, 4 runs (4 atoms, 432 k-points, spin-polarised): 78 to 82 s each on 16 vCPUs (AMD EPYC), summing to 5.4 min.", "VASP, r²SCAN+U single point with Berry-phase polarisation, 3 runs (4 atoms, 9×9×9 k-mesh, spin-polarised): 2.0 to 4.0 min each on 16 vCPUs (AMD EPYC), summing to 9.4 min.", "Together these used 3.9 vCPU-hours."]}}